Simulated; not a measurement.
{"material": "amorphous B₄₀H₂₇C₂₃N₁₀ at 1.783 g/cm³", "family": "covalent amorphous films", "design": {"base": "B", "second": "N", "second_percent": 10, "third": "H", "third_percent": 27, "fourth": "C", "fourth_percent": 23, "packing": 70}, "nominal_atomic_percent": {"B": 40.0, "C": 23.0, "H": 27.0, "N": 10.0}, "method": "One cell of this glass, which learned potentials quenched from the melt and DFT then relaxed. One cell's values scatter about the glass's. Springs hindered gas molecules from forming while it was hot, and where there is Si they also hinder any O from bonding to C or H. The density is an input. So fast a quench leaves far more dangling bonds than a real film has, and the composition may really crystallise or unmix. VASP then calculated the cells in r²SCAN+rVV10 at one k-point, without spin. A cell counts as relaxed if no force is over 0.15 eV/Å. A learned potential proposes how the ions follow a strain or a field, and directions in which it slides are pinned. That can leave one cell's modulus a fifth too high. The moduli are Voigt's averages, an upper bound. Neighbours are counted within 0.4 Å of the sum of their covalent radii but not across four-membered rings, and their means are over the atoms other than hydrogen. The mean bond length averages each kind of bond's median, and leaves out bonds to hydrogen. The formation energy is from the elements' crystals and molecules, whose runs had their own cutoff and k-meshes, with no correction. The electrons' responses are plain r²SCAN's. The spectrum is of independent electrons on a finer mesh, with the empty bands raised by HSE06's shift. The index is at 633 nm, from ε∞ in a finite field, with that spectrum's dispersion. A defect's absorption can pull a cell's index below √ε∞.", "check_against_measurements": {"summary": "Against measurements on deposited films, at their measured densities, this method's mean error, and its root-mean-square error in a change, were: Young's modulus 15% high and 31% (9 cases, and 4 with no value); index 31% high and 76% (10 cases, and 7 with no value); dielectric constant κ 4% low and 23% (13 cases, and 1 with no value). Over amorphous materials of all sorts, they were 1% high and 2% for 50 bond lengths, and 1% high and 13% for 53 coordination numbers. The index did no better than predicting no change. No formation energy or thermal conductivity was compared.", "properties": {"Young's modulus": {"bar": "missed, with an error in a change of 31%, against a bar of 22% and 143% for predicting no change", "least_change_taken_as_resolved": "37%"}, "dielectric constant κ": {"bar": "missed, with an error in a change of 23%, against a bar of 15% and 40% for predicting no change", "least_change_taken_as_resolved": "27%"}, "mean bond length": {"bar": "missed, with an error in a change of 2.7% among films, against a bar of 2% and 22% for predicting no change", "least_change_taken_as_resolved": "4%"}, "mean coordination number": {"bar": "missed, with an error in a change of 13% (15% among films), against a bar of 10% and 69% for predicting no change", "least_change_taken_as_resolved": "17%"}}, "failed": {"refractive index": "an error in a change of 76%, against a bar of 3.5% and 18% for predicting no change"}}, "atoms_in_the_cell": {"B": 48, "C": 28, "H": 33, "N": 13}, "density_g_per_cm3": 1.783, "youngs_modulus_gpa": 143.662, "mean_coordination": 3.787, "mean_bond_length_angstrom": 1.606, "formation_energy_ev_per_atom": -0.117, "pressure_gpa": -2.401, "static_dielectric_constant": 6.113, "refractive_index": 2.333, "bulk_modulus_gpa": 95.671, "shear_modulus_gpa": 57.477, "electronic_dielectric_constant": 4.633, "hse06_gap_between_levels_at_gamma_ev": 2.215, "failures": [], "structure_from_the_learned_potential": {"cubic_cell_side_angstrom": 9.99, "positions_angstrom": {"B": [[7.37, 0.78, 5.454], [5.863, 3.45, 8.5], [8.798, 9.045, 0.131], [3.895, 7.629, 1.729], [1.549, 6.68, 0.444], [0.468, 4.024, 7.894], [7.117, 8.794, 3.951], [5.105, 9.943, 5.012], [5.507, 5.032, 0.456], [2.081, 7.754, 8.922], [1.447, 1.131, 3.995], [5.93, 1.705, 6.679], [4.562, 9.393, 1.393], [0.563, 7.449, 6.551], [1.418, 5.48, 8.007], [1.301, 2.203, 8.708], [5.467, 5.498, 3.985], [1.361, 5.845, 2.139], [6.002, 9.27, 0.169], [3.352, 1.577, 2.534], [6.194, 7.473, 9.744], [1.21, 0.018, 0.358], [1.447, 8.394, 0.793], [3.913, 4.339, 5.745], [4.196, 1.91, 0.202], [6.909, 6.866, 1.254], [1.449, 3.267, 2.839], [7.444, 4.55, 4.973], [6.899, 4.834, 2.282], [7.39, 8.367, 2.178], [9.251, 5.886, 1.671], [9.438, 7.467, 3.855], [6.1, 0.746, 9.176], [9.439, 5.048, 6.343], [5.129, 6.586, 0.955], [0.545, 9.575, 8.303], [1.941, 2.52, 6.237], [6.157, 4.213, 6.06], [4.614, 8.133, 0.119], [5.116, 6.783, 2.778], [9.661, 9.577, 5.096], [9.742, 9.503, 2.722], [6.281, 2.688, 1.03], [9.612, 4.884, 3.782], [1.132, 4.756, 9.569], [8.126, 0.193, 7.502], [3.604, 1.98, 5.096], [4.684, 8.49, 2.991]], "C": [[0.351, 5.682, 0.633], [9.974, 6.203, 3.071], [6.306, 6.375, 8.48], [0.82, 5.848, 6.604], [4.269, 2.196, 3.657], [1.227, 8.343, 7.631], [0.052, 9.35, 1.14], [2.299, 7.388, 1.778], [7.194, 1.769, 1.926], [3.604, 8.282, 8.879], [9.893, 3.479, 3.147], [9.013, 9.741, 8.691], [7.379, 8.401, 0.594], [5.712, 2.21, 9.6], [6.161, 4.922, 9.052], [8.778, 0.571, 6.023], [6.182, 7.972, 3.096], [8.961, 4.334, 7.65], [3.221, 3.116, 9.712], [6.561, 0.564, 7.655], [2.266, 4.612, 2.59], [2.319, 6.036, 9.111], [9.688, 7.999, 5.349], [4.093, 8.948, 4.394], [3.935, 0.817, 1.302], [8.513, 8.646, 3.201], [1.653, 3.247, 9.841], [1.457, 0.679, 8.97]], "H": [[8.275, 3.51, 7.517], [6.163, 9.569, 7.345], [4.017, 7.773, 8.001], [1.546, 5.711, 5.789], [3.169, 4.53, 1.989], [1.332, 2.865, 0.813], [4.072, 8.066, 5.056], [7.172, 4.679, 9.423], [9.516, 3.452, 2.111], [8.637, 5.016, 8.427], [3.479, 3.337, 8.666], [2.049, 8.786, 7.033], [6.843, 1.914, 5.594], [3.636, 9.334, 8.592], [2.509, 0.507, 8.722], [5.311, 1.891, 3.61], [3.063, 9.298, 4.384], [8.696, 7.824, 5.83], [8.977, 0.779, 9.144], [2.33, 9.408, 0.735], [8.145, 1.563, 1.421], [7.44, 2.196, 2.899], [9.413, 2.645, 3.655], [2.635, 4.892, 3.593], [7.243, 6.487, 7.931], [3.647, 3.995, 0.239], [9.283, 1.534, 6.176], [6.73, 0.796, 2.084], [5.507, 6.605, 7.773], [1.934, 7.644, 2.772], [4.108, 0.668, 6.694], [4.284, 3.251, 3.358], [3.379, 5.802, 9.126]], "N": [[1.938, 1.907, 2.821], [8.839, 4.801, 5.069], [5.904, 3.163, 7.082], [3.121, 3.335, 5.968], [1.121, 2.794, 7.39], [6.0, 4.049, 1.431], [7.778, 5.776, 1.578], [2.133, 1.465, 5.266], [6.727, 4.818, 3.726], [6.525, 9.855, 4.789], [0.423, 0.139, 3.884], [4.653, 1.103, 5.945], [5.036, 5.02, 5.415]]}}, "structure_relaxed_by_dft": {"cubic_cell_side_angstrom": 9.99, "positions_angstrom": {"B": [[7.361, 0.792, 5.551], [5.866, 3.453, 8.46], [8.794, 9.026, 0.164], [3.915, 7.654, 1.749], [1.632, 6.661, 0.484], [0.464, 4.065, 7.936], [7.097, 8.835, 3.987], [5.097, 9.943, 5.061], [5.5, 5.042, 0.41], [2.059, 7.796, 8.961], [1.42, 1.087, 4.017], [5.927, 1.726, 6.659], [4.552, 9.403, 1.371], [0.552, 7.453, 6.564], [1.427, 5.522, 7.98], [1.293, 2.217, 8.726], [5.527, 5.499, 3.925], [1.229, 5.701, 2.123], [6.036, 9.247, 0.093], [3.385, 1.555, 2.561], [6.183, 7.456, 9.645], [1.167, 0.067, 0.433], [1.458, 8.417, 0.843], [3.931, 4.329, 5.705], [4.271, 1.932, 0.223], [6.945, 6.809, 1.102], [1.433, 3.173, 2.835], [7.458, 4.544, 4.95], [6.95, 4.81, 2.226], [7.361, 8.299, 2.16], [9.267, 5.908, 1.649], [9.422, 7.428, 3.868], [6.141, 0.752, 9.152], [9.463, 5.036, 6.35], [5.162, 6.597, 0.928], [0.527, 9.598, 8.338], [1.921, 2.535, 6.262], [6.15, 4.216, 6.016], [4.641, 8.157, 0.08], [5.182, 6.801, 2.724], [9.646, 9.564, 5.156], [9.722, 9.447, 2.759], [6.295, 2.691, 1.004], [9.6, 4.828, 3.806], [1.201, 4.813, 9.568], [8.14, 0.185, 7.503], [3.582, 1.998, 5.117], [4.643, 8.478, 3.038]], "C": [[0.405, 5.683, 0.663], [9.943, 6.155, 3.1], [6.265, 6.381, 8.381], [0.848, 5.842, 6.56], [4.257, 2.202, 3.689], [1.188, 8.364, 7.655], [0.024, 9.345, 1.185], [2.328, 7.406, 1.751], [7.217, 1.782, 1.904], [3.582, 8.332, 8.882], [9.89, 3.417, 3.177], [8.997, 9.738, 8.72], [7.401, 8.344, 0.564], [5.733, 2.213, 9.552], [6.123, 4.929, 8.988], [8.801, 0.563, 6.063], [6.145, 8.107, 3.09], [8.965, 4.402, 7.693], [3.253, 3.112, 9.72], [6.578, 0.575, 7.628], [2.218, 4.539, 2.589], [2.325, 6.086, 9.093], [9.669, 7.985, 5.368], [4.086, 8.932, 4.464], [4.026, 0.844, 1.33], [8.478, 8.559, 3.199], [1.69, 3.281, 9.835], [1.438, 0.709, 9.041]], "H": [[8.251, 3.592, 7.578], [6.177, 9.569, 7.345], [3.983, 7.836, 7.981], [1.516, 5.792, 5.683], [3.128, 4.475, 1.985], [1.33, 2.929, 0.808], [4.15, 8.028, 5.1], [7.136, 4.689, 9.363], [9.511, 3.39, 2.136], [8.653, 5.145, 8.429], [3.506, 3.29, 8.662], [2.006, 8.787, 7.024], [6.843, 1.95, 5.566], [3.613, 9.395, 8.609], [2.503, 0.557, 8.815], [5.325, 1.967, 3.652], [3.039, 9.243, 4.522], [8.687, 7.753, 5.859], [8.92, 0.778, 9.177], [2.293, 9.451, 0.781], [8.189, 1.61, 1.417], [7.424, 2.203, 2.892], [9.392, 2.594, 3.697], [2.563, 4.837, 3.599], [7.183, 6.476, 7.785], [3.687, 4.009, 0.217], [9.318, 1.525, 6.22], [6.765, 0.798, 2.046], [5.446, 6.611, 7.687], [1.963, 7.424, 2.782], [4.102, 0.677, 6.721], [4.193, 3.249, 3.356], [3.396, 5.893, 9.027]], "N": [[1.938, 1.806, 2.798], [8.864, 4.746, 5.092], [5.909, 3.176, 7.045], [3.133, 3.347, 6.02], [1.084, 2.812, 7.419], [6.025, 4.045, 1.38], [7.817, 5.75, 1.494], [2.101, 1.49, 5.28], [6.78, 4.803, 3.677], [6.526, 9.861, 4.86], [0.39, 0.09, 3.927], [4.64, 1.112, 5.962], [5.038, 5.018, 5.333]]}}, "run_times": ["melt and quenches on learned NEPs in LAMMPS, and an anneal on PET-MAD-S 1.6, 6 runs (122 atoms): 5,360 to 6,363 s each on 4 vCPUs (AMD EPYC).", "r²SCAN+rVV10 relaxation in VASP, 6 runs (122 atoms): 328 to 891 s each on 16 vCPUs (AMD EPYC, Intel Xeon).", "r²SCAN response to a field in VASP, 4 runs (122 atoms): 956 to 1,902 s each on 16 vCPUs (AMD EPYC).", "r²SCAN+rVV10 force constants in VASP, 3 runs (122 atoms): 709 to 800 s each on 16 vCPUs (AMD EPYC).", "r²SCAN+rVV10 elastic constants in VASP, 6 runs (122 atoms): 580 to 1,493 s each on 16 vCPUs (AMD EPYC, Intel Xeon).", "HSE06 levels in VASP, 4 runs (122 atoms): 49 to 127 s each on 16 vCPUs (AMD EPYC, Intel Xeon).", "r²SCAN optical spectrum in VASP, 4 runs (122 atoms): 326 to 566 s each on 16 vCPUs (AMD EPYC).", "r²SCAN+rVV10 force constants in VASP, with no result: 345 s on 16 vCPUs (AMD EPYC)."]}